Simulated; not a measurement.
{"formula": "HfV2", "space_group": "I4_122", "property": "relaxed structure and formation energy", "method": {"name": "r²SCAN", "program": "dft", "known_error": "On magnetic metals in our tests, it missed measured formation enthalpies by 0.08 eV per atom and volumes by 2% on average. Its competing phases and elements may have used one too. Put on one zero, their energies agreed within 0.13 meV per atom in nine of ten, but about one magnetic run in fifty ended in another state."}, "notes": ["A learned potential took the relaxation's first steps, and DFT finished it. No distortion of lower symmetry was looked for, except any that an order of spins or orbitals brings, so the crystal may be unstable against one.", "The values with spin–orbit coupling rest on a further run, with no atom moved and the spins started along c. All the others leave it out.", "The hull is built from a list of measured and predicted phases of these elements, in the same method. Most of those were relaxed by a learned potential and then loosely by DFT, which in a few left the potential's cell as it was.", "In our tests the cohesive energies of 22 transition metals missed by 0.4 eV per atom on average, and a compound carries its elements' errors in proportion.", "The states at the Fermi level are averaged over about 0.1 eV.", "The formation energy is relative to hcp Hf and bcc V.", "A real form can lie above another if it is made at high pressure or temperature. DFT can also misrank two forms, as r²SCAN puts rutile above anatase, and hcp Co above bcc.", "r²SCAN can give a metal moments that are too large, or that the real one lacks, and can choose the wrong order."], "caution": "Some of these results are doubtful; see the notes after them.", "values": {"formation_energy_eV_per_atom": 0.029, "energy_above_hull_meV_per_atom": 29, "cohesive_energy_eV_per_atom": 5.21, "band_gap_eV": 0.0, "states_at_fermi_level_per_eV_per_atom": 1.24, "unenhanced_sommerfeld_coefficient_mJ_per_K2_per_mol_of_atoms": 2.92, "density_g_per_cm3": 9.26, "volume_Å3_per_atom": 16.76, "magnetic_order": "antiferromagnetic", "kind_of_order_is_decided_in_this_method": true, "net_moment_μB_per_formula_unit": 0.0, "formation_energy_with_spin_orbit_eV_per_atom": 0.024, "band_gap_with_spin_orbit_eV": 0.0, "states_at_fermi_level_with_spin_orbit_per_eV_per_atom": 1.24, "dimensions_of_bonding": 3, "is_polar": false, "nearest_neighbours_Å": {"V–V": 2.52, "Hf–V": 2.92}, "neighbours": {"Hf": "12 V (4 at 2.92, 4 at 3.10 and 4 at 3.18 Å) and 4 Hf at 3.20 Å", "V": "6 V (2 at 2.52, 2 at 2.62 and 2 at 2.70 Å) and 6 Hf (2 at 2.92, 2 at 3.10 and 2 at 3.18 Å) [icosahedron]"}, "lowest_mixture_of_other_formulas": [{"formula": "V", "share_of_atoms": 0.667}, {"formula": "Hf", "share_of_atoms": 0.333}], "energy_above_that_mixture_meV_per_atom": 29}, "measured": ["Measured at an unlisted temperature, in space group Fd-3m: a = 7.387 Å (Rapp and Benediktsson, Physics Letters A 74, 449, 1979; COD 1538991). The relaxed volume is 0.2% smaller. The relaxed crystal is less symmetric than the measured one: its cell's shape differs by strains of up to 6.9%, and its atoms are displaced by up to 0.04 Å.", "The measured bulk modulus is 117 GPa (quoted by Keuter et al., Materials, 2020).", "The measured isotropic Poisson's ratio is 0.37, at 300 K, by an ultrasonic technique (quoted by Foster, thesis, 2001).", "The measured hardness is 4.3 GPa, a Vickers hardness, under 49 N, by indentation, on a polycrystal (Seropegin et al., Vestnik Moskovskogo Universiteta, Seriya 2: Khimiya, 1999).", "The measured melting point is 1823 K, by optical pyrometry (Rudy and Windisch, Technical Report AFML-TR-65-2, Part I, Volume XIV, 1968).", "The measured linear thermal expansion is 9.9 × 10⁻⁶/K, at about room temperature (quoted by Keuter et al., Materials, 2020).", "Measured on HfV2 (Laves phase, Fd-3m): Sommerfeld coefficient 21.7 mJ/(K²·mol of atoms).", "Measured on HfV2 (C15 Laves (MgCu2 type), Fd-3m): band gap 0 eV (a metal, no gap).", "Measured on HfV2 (Laves C15, Fd-3m): density 9.3 g/cm³.", "Measured on HfV2 (Fd-3m): volume 16.54 Å³/atom (diffraction).", "Measured on HfV2 (Fd-3m): volume 16.87 Å³/atom (diffraction).", "Measured on HfV2 (Fd-3m): volume 16.80 Å³/atom (diffraction)."], "structure": {"cell": {"a": 5.402, "c": 6.893}, "sites": [["Hf", "4a", 0, 0, 0], ["V", "8f", 0.5085, 0.25, 0.125]], "relaxed_in": "r²SCAN", "before_relaxation": {"source": "a measured one from the Crystallography Open Database", "space_group": "Fd-3m", "origin_choice": 2, "cell": {"a": 7.387}, "sites": [["Hf", "8a", 0.125, 0.125, 0.125], ["V", "16d", 0.5, 0.5, 0.5]]}}, "notes_on_the_results": {"notes": ["The crystal's structure is within 0.1 Å of space group I4_1/amd.", "The crystal's relaxation began in space group Fd-3m with 6 atoms in the primitive cell, and didn't keep that symmetry.", "Another structure of this formula, one built by analogy with a form of ZrV₂, in space group P6_3/mmc, lies 8 meV per atom below the crystal. That structure has a formation energy of 0.021 eV per atom and 16.7 Å³ per atom, and is listed with 12 atoms in its primitive cell. On its own mesh of k-points, that structure's gap is zero in r²SCAN.", "Another structure of this formula, a measured one (COD 1538991) in space group Fd-3m, lies 12 meV per atom above the crystal.", "Against the structure on which the magnetic orders were first compared, the lowest one's relaxation strains the crystal by up to 6.9% and shifts atoms by up to 0.04 Å."]}, "run_times": {"relaxation_and_ground_state": ["r²SCAN single point, 14 runs: from 6 s (6 atoms, 5×5×5 k-mesh, spin-polarised) to 45 s (12 atoms, 256 k-points, spin-polarised, light settings) on 4 vCPUs (AMD EPYC), summing to 5.4 min.", "r²SCAN single point, 4 runs (12 atoms, spin-polarised): from 13 s (216 k-points, light settings) to 35 s (567 k-points) on 16 vCPUs (AMD EPYC), summing to 83 s.", "r²SCAN relaxation (6 atoms, 7×7×7 k-mesh, spin-polarised, 7 steps): 17 s on 4 vCPUs (AMD EPYC).", "r²SCAN relaxation, 5 runs (spin-polarised): from 13 s (6 atoms, 7×7×7 k-mesh, 7 steps) to 36 s (12 atoms, 245 k-points, 7 steps) on 16 vCPUs (AMD EPYC), summing to 2.0 min.", "r²SCAN single point with band energies (12 atoms, 567 k-points, bands at 121 k-points, spin-polarised): 58 s on 16 vCPUs (AMD EPYC).", "r²SCAN single point with density of states (12 atoms, 108 k-points, 864-point k-mesh for the density of states, spin-polarised): 24 s on 16 vCPUs (AMD EPYC).", "r²SCAN+SOC single point with density of states (12 atoms, 108 k-points, 864-point k-mesh for the density of states): 3.5 min on 16 vCPUs (AMD EPYC).", "Together these used 2.6 vCPU-hours."]}}